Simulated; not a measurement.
{"property": "the formation energy and dipole of a step, from a vicinal face", "crystal": "NiAl, in the B2 structure", "terrace": "(110)", "step": "the step along [1-10]", "vicinal_face": "(5 5 -1)", "PBEsol_sizes_ang": {"terraces' width": 14.31, "step's period": 4.05, "step's height": 2.02}, "series": ["The step along [1-10] on NiAl(110), by the terraces' width", "The step along [1-10] between (110) terraces, on the (5 5 -1) faces of B2 crystals, by the crystal"], "method": "Plane-wave PAW DFT in VASP 6.6.1, in r²SCAN+rVV10, PBEsol, RPBE and LDA, with the datasets Al and Ni (made for PBE), a cutoff of 400 eV and 0.3 eV of first-order Methfessel–Paxton smearing, from which the energies are extrapolated to none. In rVV10, b is 11.95. PBEsol relaxed the atoms, keeping their symmetry, until no force passed 0.009 eV/Å, with rough real-space projectors and 14 k-points in the whole zone. Each method's energy is a single point on that structure, stretched to the method's own bulk lattice, on 72 k-points in PBEsol and as dense a mesh in the others. Each slab's energy includes a small correction for the truncation of its Ewald sum. The runs have no spin. There is no spin–orbit, zero-point or thermal term. No reconstruction was tried, though some real faces and edges have one.", "definitions": "A vicinal face is a regular staircase of terraces and steps, each one layer high. The step's energy is the face's energy less that of its terraces, for each period or length of step, so it includes the steps' interaction at this spacing. The terraces' part is read from a straight line through the energies of relaxed flat slabs of 4 to 13 layers, whose single points have 924 k-points, at as many Ni atoms for the area projected on the terrace. That fit, and the mean that gives the terrace's work function, weight the thicker slabs more. The edge can end at different rows of atoms, and 2 such endings are given, from the lowest in PBEsol up. No edge with partly filled rows or swapped atoms was tried. An edge with more or less Al has an energy that depends on the chemical potentials. It's given midway between the limits that the pure elements set at 0 K, and at each limit, though other compounds may narrow that range. The dipole is the fall in the work function from the flat terrace's, times the face's area for each period of step and the vacuum's permittivity, and is positive with its positive end outward. Each slab was cut from the bulk crystal with a centre of inversion, so that its two faces are alike, and no atom is held. Lengths are in Å, and atoms are listed from the outermost in. Neighbours are those within 2.98 Å as cut. An atom's move and the mean change in its distances to them are from the slab as cut. Its d centre is the mean energy of its filled d states, relative to the Fermi level.", "known_errors": "This method missed our check against 13 measured step energies, some of which are free energies at high temperature. r²SCAN+rVV10's median error was 17% (PBEsol 11%, LDA 14%, RPBE 41%), within our mark of 20%, but only 61% of clearly different pairs came in the right order, where we asked for 80%. Its eight values on Cu, Ag, Pt and Pb were all within 20%, and two on TiN(100) within 31%. On Nb(110) it was five times the measured value, whose surface probably held oxygen. Its dipoles were 28% under the measured one on Cu(111), and 76% under on Pt(111). In PBEsol tests, steps' energies on Cu(111), Cu(100), Ru(0001), Mo(110) and Ir(111) stayed within ±1.5% in slabs 16 to 24 Å thick. Al's were up to 17% higher at 18 Å than at 24 Å with a denser k-mesh and wider smearing, and their dipoles were up to 3.5 times as large, or of the other sign. From 24 to 36 Å, four of Al's then stayed within ±3%, though their dipoles still moved by 10 to 28%. One on Ir(110) varied by ±9% from 18 to 30 Å, one on Pb(100) by ±10% from 18 to 24 Å, and one on Pb(111) by ±13% from 18 to 36 Å. On wide terraces of Cu and Ag, a k-mesh 1.7 times as dense each way moved them by 1 to 3%. Relaxing in each method moved those on Cu, Ru, Mo and TiN(100) by at most 0.5%. None of 13 steps found a lower structure when shaken in a cell twice as long.", "endings": [{"ending": "the first, in which the atom with fewest neighbours is Al, with 7, and each period has 0.5 more Al atoms than the crystal and its terraces would have", "step_energy_meV_per_period": {"r²SCAN+rVV10": 489, "PBEsol": 466, "RPBE": 470, "LDA": 441}, "step_energy_meV_per_ang": {"r²SCAN+rVV10": 121.1, "PBEsol": 115.1, "RPBE": 114.0, "LDA": 109.8}, "agreement": "The methods agree on its sign, and their range is 10% of their mean.", "step_energy_at_the_Ni-rich_limit_meV_per_period": {"r²SCAN+rVV10": 834, "PBEsol": 806, "RPBE": 792, "LDA": 796}, "step_energy_at_the_Al-rich_limit_meV_per_period": {"r²SCAN+rVV10": 145, "PBEsol": 126, "RPBE": 148, "LDA": 86}, "changes_in_PBEsol's_energy_per_period_in_numerical_checks": {"a slab about 13 Å thick in place of 18": "-15 meV (3%)", "a k-mesh about 1.25 times as coarse each way": "-1 meV (0%)", "the two flat slabs of the nearest thicknesses in place of the line through all": "-4 meV (1%)"}, "trial_with_spin": "In r²SCAN+rVV10, on the relaxation's k-mesh and begun with 1 μB on each transition-metal atom, the thinner slab kept no moment over 0.05 μB.", "vicinal_face's_surface_energy_J_per_m2": {"r²SCAN+rVV10": 2.129, "PBEsol": 1.923, "RPBE": 1.55, "LDA": 1.993}, "vicinal_face's_work_function_eV": {"r²SCAN+rVV10": 4.77, "PBEsol": 4.69, "RPBE": 4.52, "LDA": 4.84}, "step_dipole_debye_per_period": {"r²SCAN+rVV10": 0.216, "PBEsol": 0.213, "RPBE": 0.176, "LDA": 0.224}, "change_in_PBEsol's_dipole_on_the_thinner_slab": "-0.009 debye (4%)", "in_PBEsol": {"missing_neighbours_per_period_beyond_the_terraces'": 4.0, "fall_in_the_step's_energy_by_relaxation_meV_per_period": 44, "slab": {"face": "(5 5 -1)", "atoms": {"Al": 45, "Ni": 44}, "thickness_in_the_terrace's_layers": 8.8, "cell_ang": [[4.049, 0.0, 0.0], [2.024, 14.457, 0.0], [0.0, 0.0, 29.6]], "upper_face's_atoms_that_lack_neighbours": ["Al at 2.02 4.45 23.51; 7 neighbours; moved by +0.00 -0.08 -0.11; bonds -1.4%", "Al at 2.02 1.65 23.29; 10 neighbours; moved by +0.00 -0.06 +0.07; bonds +1.0%", "Ni at 4.05 3.03 23.25; 9 neighbours; moved by +0.00 -0.09 -0.17; bonds -1.9%; d centre -2.00 eV", "Al at 4.05 13.30 22.89; 10 neighbours; moved by +0.00 -0.02 +0.07; bonds +0.8%", "Ni at 4.05 0.27 22.88; 10 neighbours; moved by +0.00 -0.02 -0.14; bonds -1.6%; d centre -1.98 eV", "Al at 4.05 10.50 22.51; 10 neighbours; moved by +0.00 +0.01 +0.09; bonds +0.9%", "Ni at 2.02 11.93 22.50; 10 neighbours; moved by +0.00 +0.03 -0.11; bonds -1.4%; d centre -1.98 eV", "Al at 4.05 7.67 22.16; 10 neighbours; moved by +0.00 +0.02 +0.14; bonds +1.1%", "Ni at 2.02 9.13 22.14; 10 neighbours; moved by +0.00 +0.05 -0.08; bonds -1.3%; d centre -1.95 eV", "Ni at 2.02 6.30 21.81; 11 neighbours; moved by +0.00 +0.07 -0.01; bonds -0.3%; d centre -2.16 eV", "Al at 4.05 4.88 21.70; 13 neighbours; moved by +0.00 +0.06 +0.09; bonds +0.1%"]}}}, {"ending": "the second, in which the atom with fewest neighbours is Ni, with 7, and each period has 0.5 fewer Al atoms than the crystal and its terraces would have", "step_energy_meV_per_period": {"r²SCAN+rVV10": 973, "PBEsol": 898, "RPBE": 699, "LDA": 951}, "step_energy_meV_per_ang": {"r²SCAN+rVV10": 240.9, "PBEsol": 221.8, "RPBE": 169.4, "LDA": 237.1}, "agreement": "The methods agree on its sign, and their range is 31% of their mean.", "step_energy_at_the_Ni-rich_limit_meV_per_period": {"r²SCAN+rVV10": 629, "PBEsol": 558, "RPBE": 377, "LDA": 596}, "step_energy_at_the_Al-rich_limit_meV_per_period": {"r²SCAN+rVV10": 1318, "PBEsol": 1238, "RPBE": 1021, "LDA": 1306}, "changes_in_PBEsol's_energy_per_period_in_numerical_checks": {"a slab about 13 Å thick in place of 18": "-19 meV (2%)", "a k-mesh about 1.25 times as coarse each way": "+0 meV (0%)", "the two flat slabs of the nearest thicknesses in place of the line through all": "-1 meV (0%)"}, "trial_with_spin": "In r²SCAN+rVV10, on the relaxation's k-mesh and begun with 1 μB on each transition-metal atom, the thinner slab kept no moment over 0.05 μB.", "vicinal_face's_surface_energy_J_per_m2": {"r²SCAN+rVV10": 2.262, "PBEsol": 2.041, "RPBE": 1.61, "LDA": 2.135}, "vicinal_face's_work_function_eV": {"r²SCAN+rVV10": 4.82, "PBEsol": 4.75, "RPBE": 4.55, "LDA": 4.92}, "step_dipole_debye_per_period": {"r²SCAN+rVV10": 0.149, "PBEsol": 0.127, "RPBE": 0.132, "LDA": 0.105}, "change_in_PBEsol's_dipole_on_the_thinner_slab": "+0.002 debye (1%)", "in_PBEsol": {"missing_neighbours_per_period_beyond_the_terraces'": 4.0, "fall_in_the_step's_energy_by_relaxation_meV_per_period": 249, "slab": {"face": "(5 5 -1)", "atoms": {"Ni": 45, "Al": 44}, "thickness_in_the_terrace's_layers": 9.0, "cell_ang": [[4.049, 0.0, 0.0], [2.024, 14.457, 0.0], [0.0, 0.0, 29.6]], "upper_face's_atoms_that_lack_neighbours": ["Al at 2.02 3.03 23.43; 9 neighbours; moved by +0.00 -0.09 +0.01; bonds +0.0%", "Ni at 4.05 4.31 23.38; 7 neighbours; moved by +0.00 -0.23 -0.24; bonds -5.2%; d centre -1.56 eV", "Al at 2.02 0.24 23.08; 10 neighbours; moved by +0.00 -0.04 +0.06; bonds +0.8%", "Ni at 4.05 1.64 23.06; 10 neighbours; moved by +0.00 -0.06 -0.16; bonds -2.0%; d centre -1.96 eV", "Ni at 2.02 13.33 22.69; 10 neighbours; moved by +0.00 +0.01 -0.13; bonds -1.6%; d centre -2.00 eV", "Al at 4.05 11.90 22.69; 10 neighbours; moved by +0.00 +0.00 +0.08; bonds +0.7%", "Al at 4.05 9.12 22.32; 10 neighbours; moved by +0.00 +0.05 +0.11; bonds +0.7%", "Ni at 2.02 10.54 22.31; 10 neighbours; moved by +0.00 +0.06 -0.10; bonds -1.6%; d centre -1.99 eV", "Al at 4.05 6.29 21.98; 11 neighbours; moved by +0.00 +0.06 +0.17; bonds +1.5%", "Ni at 2.02 7.77 21.94; 10 neighbours; moved by +0.00 +0.11 -0.07; bonds -1.3%; d centre -1.94 eV", "Ni at 2.02 4.88 21.70; 13 neighbours; moved by +0.00 +0.06 +0.08; bonds +0.4%; d centre -2.04 eV"]}}}], "terrace's_surface_energy_J_per_m2": {"r²SCAN+rVV10": 2.014, "PBEsol": 1.813, "RPBE": 1.44, "LDA": 1.889}, "terrace's_work_function_eV": {"r²SCAN+rVV10": 4.91, "PBEsol": 4.83, "RPBE": 4.63, "LDA": 4.99}, "crystal's_formation_energy_eV_per_formula_unit": {"r²SCAN+rVV10": -1.38, "PBEsol": -1.36, "RPBE": -1.29, "LDA": -1.42}, "bulk_lattices_ang": {"r²SCAN+rVV10": {"a": 2.857}, "PBEsol": {"a": 2.863}, "RPBE": {"a": 2.916}, "LDA": {"a": 2.837}}, "run_times": ["r²SCAN+rVV10 fit of a bulk lattice, in VASP, 3 runs (1 to 2 atoms): 113 to 470 s each on 16 vCPUs (AMD EPYC).", "PBEsol fit of a bulk lattice, in VASP, 3 runs (1 to 2 atoms): 15 to 123 s each on 16 vCPUs (AMD EPYC).", "RPBE fit of a bulk lattice, in VASP, 3 runs (1 to 2 atoms): 18 to 62 s each on 16 vCPUs (AMD EPYC, Intel Xeon).", "LDA fit of a bulk lattice, in VASP, 3 runs (1 to 2 atoms): 18 to 122 s each on 16 vCPUs (AMD EPYC).", "PBEsol relaxation of a slab, in VASP, 4 runs (65 to 89 atoms): 596 to 1,108 s each on 32 vCPUs (AMD EPYC).", "r²SCAN+rVV10 single point of a slab, in VASP, 4 runs (65 to 89 atoms): 607 to 8,892 s each on 32 vCPUs (AMD EPYC, Intel Xeon).", "PBEsol relaxation of a slab, in VASP, 10 runs (8 to 26 atoms): 165 to 1,260 s each on 16 vCPUs (AMD EPYC, Intel Xeon).", "r²SCAN+rVV10 single point of a slab, in VASP, 11 runs (8 to 26 atoms): 833 to 7,046 s each on 16 vCPUs (AMD EPYC, Intel Xeon).", "PBEsol single point of a slab, in VASP, 6 runs (65 to 89 atoms): 1,408 to 3,605 s each on 32 vCPUs (AMD EPYC).", "PBEsol single point of a slab, in VASP, 10 runs (8 to 26 atoms): 164 to 2,080 s each on 16 vCPUs (AMD EPYC).", "RPBE single point of a slab, in VASP, 2 runs (89 atoms): 2,648 to 4,049 s each on 32 vCPUs (AMD EPYC).", "RPBE single point of a slab, in VASP, 10 runs (8 to 26 atoms): 208 to 2,611 s each on 16 vCPUs (AMD EPYC).", "LDA single point of a slab, in VASP, 2 runs (89 atoms): 2,431 to 2,821 s each on 32 vCPUs (AMD EPYC, Intel Xeon).", "LDA single point of a slab, in VASP, 10 runs (8 to 26 atoms): 182 to 2,411 s each on 16 vCPUs (AMD EPYC, Intel Xeon)."]}